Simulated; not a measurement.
{"material": "amorphous SiO₂/largely crystalline HfO₂ with an oxide layer of Cs, at 3.6×10¹⁴ cations/cm²", "family": "thinner and thicker dipole layers between amorphous silica and largely crystalline hafnia", "design": {"dopant": "Cs", "codopant": null, "share": 50, "cations": 4}, "added_cations_1e14_per_cm2": {"Cs": 3.63}, "method": "Learned potentials made this structure. NEP89 quenched the two films, and PET-MAD relaxed them, and then, with every mass set to 25 u, melted the middle of the stack at 5000 K, held it at 3200 K for 4.5 ps, cooled it to 1400 K in 9 ps and then to 100 K, and relaxed it. r²SCAN at 500 eV (PAW, Γ point, dipole correction) then relaxed it for up to 12 steps, towards 0.12 eV/Å. Atoms tagged 0 stayed where the potentials put them, and those tagged 2 moved as one body. The undoped stacks' and crystalline oxides' values were calculated beforehand in the DFT code, with the same PAW files. A threshold shift is the vacuum step of a blank, which is the same stack with a layer of HfO₂, less this stack's. The blank's layer has as many cations as this one. What HSE06 adds to the blank is taken from a blank with eight. No cell was tested for whether bonds still join the silica to the hafnia.", "check_against_measurements": "At this dose the method failed its check. With La, Al and Y, mean shifts from the blank were 0.165 V off, where predicting no shift gives 0.166, though the three came out in the measured order. From the stack with no layer, which wasn't the check's zero, they were 0.05 V off. The measured values were interpolated or scaled from other doses, and the other elements and quantities are unchecked at this one. No measured shift was compared for Cs.", "limits": "There is no silicon channel, gate metal or fixed charge, and the layer was put at the interface by hand. The potentials have no explicit long-range electrostatics. PET-MAD's energies favour large dipoles more than r²SCAN's do, so it probably exaggerates differences between layers. The slab's free faces can set its gap. The melt's height is fixed by an assumed volume for each oxide, which the added thickness mostly repeats.", "note": "This is one small glass. Its step scatters from glass to glass by 0.6 to 1.2 V, depending on the layer, so only the mean of many is a prediction. A state's shares are as the DFT code divides it among the atoms, and another division would give other shares.", "zero_of_the_shifts": "The blank only adds HfO₂ to HfO₂, which should shift nothing, yet its vacuum step lies 0.21 ± 0.05 V from that of the stack with no layer, for an unknown cause. So the zero of these shifts is unsure by about that much, and those from the blank were mostly more negative than the measured ones.", "threshold_shift_of_all_cells_V": {"mean": -1.535, "standard_error": 0.116, "cells": 126, "mean_from_the_stack_with_no_layer": -1.317}, "r2SCAN": {"vacuum_step_hafnia_less_silica_eV": -0.131, "slab_gap_eV": 3.986, "highest_filled_state_shares": {"O": 0.94, "Si": 0.0, "Hf": 0.05, "Cs": 0.0}, "lowest_empty_state_shares": {"O": 0.59, "Si": 0.1, "Hf": 0.21, "Cs": 0.09}, "threshold_shift_V": -1.058, "largest_force_left_eV_per_angstrom": 0.097, "dopants": {"Cs": {"effective_coordination_number": 6.29, "oxygen_bond_angstrom": 3.167, "share_of_its_oxygens_on_Si": 0.73, "share_of_its_oxygens_on_Hf": 0.31}}, "Si_O_Si_bridges": 48, "oxygens_on_one_Si": 2, "O_O_bonds": 0}, "structure_from_the_learned_potentials": {"cell_angstrom": [10.5, 10.5, 29.0], "elements": "O O Si O O O O O O O Si O O O Si Si O O Si Si O O Si Si O O Si O Si Si O Si Si Si Si Si O Si Si O Si O Si O O O O O Si O O O O O O Si O O O O O O O Si O O Si O O O O O O Hf Hf Hf O O O Hf O O O O O Hf O O O Hf Hf Hf O O O Hf O O O O O Hf O O O O O O O Hf O O O O Hf O Hf O O Hf Hf O O O Hf O O O O O Hf O Hf Hf Hf Hf O Hf O O O Hf O Hf Cs Cs Cs Cs O O", "tags": "101000101101001011110110100000111000111111111010111100001000001000010111221122212111221111121222212112122121221211111212211122222221111211122221111111", "positions_angstrom": [[8.428, 8.897, 10.282], [10.096, 2.97, 6.329], [1.132, 9.549, 11.441], [10.276, 7.886, 8.452], [8.275, 9.634, 7.809], [0.673, 5.413, 7.571], [8.444, 4.993, 10.629], [6.567, 9.819, 5.664], [1.1, 6.335, 10.007], [9.04, 9.281, 13.754], [7.968, 6.648, 6.678], [6.4, 5.48, 13.05], [10.433, 0.871, 7.874], [6.603, 4.826, 8.67], [6.323, 6.947, 12.177], [10.237, 1.318, 6.319], [4.723, 3.323, 13.325], [9.914, 1.987, 13.455], [8.649, 1.838, 12.417], [1.944, 5.188, 10.914], [8.426, 7.992, 5.822], [3.446, 2.226, 11.367], [6.142, 3.864, 12.663], [3.906, 7.888, 8.228], [3.166, 6.317, 11.257], [9.047, 0.356, 5.695], [1.273, 0.52, 8.705], [5.052, 3.951, 6.849], [8.095, 9.594, 6.196], [8.754, 8.41, 8.761], [6.093, 3.854, 11.039], [3.672, 7.807, 11.261], [3.07, 2.727, 9.861], [2.573, 0.771, 6.165], [4.541, 2.48, 7.3], [5.128, 10.182, 6.329], [2.536, 8.826, 11.809], [0.874, 1.194, 13.679], [8.736, 9.108, 12.082], [7.599, 7.878, 12.457], [6.882, 5.035, 10.205], [4.968, 7.864, 12.302], [3.156, 3.074, 12.737], [2.75, 4.278, 9.8], [2.396, 4.444, 12.45], [2.347, 10.496, 7.6], [7.36, 2.777, 13.049], [4.578, 6.407, 8.079], [9.609, 3.872, 10.342], [0.452, 4.285, 11.095], [6.287, 6.46, 10.639], [9.031, 2.488, 10.985], [7.896, 7.128, 8.247], [5.435, 1.147, 7.011], [3.135, 2.264, 6.503], [9.962, 4.317, 7.292], [8.214, 0.295, 12.057], [4.354, 2.448, 8.906], [2.32, 7.533, 7.99], [6.473, 6.124, 6.321], [8.878, 5.3, 6.568], [1.109, 0.936, 5.484], [4.122, 8.389, 9.774], [0.96, 6.769, 8.465], [9.624, 3.639, 8.738], [4.681, 8.892, 7.215], [5.628, 5.337, 7.472], [1.798, 1.893, 9.353], [3.78, 10.468, 5.405], [10.343, 8.665, 11.81], [2.23, 2.189, 13.781], [1.094, 9.933, 9.862], [5.833, 5.72, 21.584], [7.088, 2.218, 23.165], [8.604, 3.958, 18.404], [5.889, 2.336, 19.36], [8.556, 5.722, 21.771], [5.833, 2.219, 21.583], [5.796, 0.469, 23.54], [9.688, 9.506, 15.547], [5.794, 7.475, 23.54], [1.915, 0.691, 19.383], [4.589, 1.851, 17.753], [7.501, 5.574, 17.826], [0.541, 3.971, 23.532], [9.672, 7.471, 22.058], [8.332, 0.199, 16.255], [9.999, 7.476, 19.73], [7.192, 3.973, 19.794], [3.566, 0.284, 18.335], [8.726, 0.715, 18.153], [7.09, 9.217, 23.165], [9.185, 7.627, 16.061], [3.308, 2.221, 21.78], [5.836, 9.216, 21.582], [9.67, 3.97, 22.057], [0.542, 0.47, 23.533], [7.265, 7.684, 19.135], [8.558, 9.22, 21.772], [4.752, 3.969, 19.862], [0.762, 0.256, 14.973], [4.42, 7.473, 22.07], [2.023, 6.239, 17.713], [8.237, 7.469, 23.588], [2.982, 3.971, 23.592], [4.748, 7.469, 19.991], [5.794, 3.973, 23.54], [1.892, 3.909, 19.251], [8.235, 3.971, 23.584], [1.832, 9.219, 23.165], [7.14, 0.325, 19.321], [0.54, 7.47, 23.533], [2.236, 9.202, 17.879], [10.004, 2.321, 17.944], [5.964, 5.689, 19.342], [4.762, 6.073, 17.854], [0.77, 2.36, 19.541], [0.584, 5.715, 21.576], [4.814, 9.201, 17.941], [1.834, 5.718, 23.164], [7.089, 5.721, 23.165], [2.03, 7.534, 19.874], [4.657, 0.448, 19.98], [9.887, 3.944, 19.998], [9.671, 0.471, 22.059], [3.305, 9.223, 21.78], [2.981, 0.471, 23.595], [3.306, 5.722, 21.778], [0.58, 2.218, 21.578], [8.237, 0.469, 23.587], [4.422, 0.471, 22.071], [9.914, 0.46, 19.924], [8.875, 7.161, 17.948], [0.766, 9.222, 19.395], [6.059, 9.158, 19.545], [4.422, 3.973, 22.068], [10.008, 5.485, 17.944], [3.39, 7.491, 18.348], [9.868, 9.372, 17.872], [0.582, 9.216, 21.578], [8.554, 2.22, 21.771], [1.834, 2.22, 23.164], [2.98, 7.471, 23.593], [0.987, 5.727, 19.355], [6.079, 0.28, 10.024], [9.717, 5.824, 13.786], [5.882, 0.561, 15.002], [3.251, 4.092, 16.412], [7.402, 2.374, 17.868], [1.099, 0.427, 12.274]]}, "structure_after_r2SCAN": {"cell_angstrom": [10.5, 10.5, 29.0], "elements": "O O Si O O O O O O O Si O O O Si Si O O Si Si O O Si Si O O Si O Si Si O Si Si Si Si Si O Si Si O Si O Si O O O O O Si O O O O O O Si O O O O O O O Si O O Si O O O O O O Hf Hf Hf O O O Hf O O O O O Hf O O O Hf Hf Hf O O O Hf O O O O O Hf O O O O O O O Hf O O O O Hf O Hf O O Hf Hf O O O Hf O O O O O Hf O Hf Hf Hf Hf O Hf O O O Hf O Hf Cs Cs Cs Cs O O", "tags": "101000101101001011110110100000111000111111111010111100001000001000010111221122212111221111121222212112122121221211111212211122222221111211122221111111", "positions_angstrom": [[8.44, 8.917, 10.273], [10.096, 2.97, 6.329], [1.15, 9.576, 11.435], [10.276, 7.886, 8.452], [8.275, 9.634, 7.809], [0.673, 5.413, 7.571], [8.475, 5.044, 10.604], [6.567, 9.819, 5.664], [1.085, 6.348, 10.01], [9.065, 9.418, 13.719], [7.968, 6.648, 6.678], [6.428, 5.528, 13.041], [10.433, 0.871, 7.874], [6.603, 4.826, 8.67], [6.351, 6.992, 12.17], [10.237, 1.318, 6.319], [4.748, 3.383, 13.306], [9.936, 2.025, 13.413], [8.655, 1.88, 12.398], [1.963, 5.208, 10.887], [8.426, 7.992, 5.822], [3.46, 2.278, 11.356], [6.174, 3.912, 12.66], [3.906, 7.888, 8.228], [3.191, 6.347, 11.178], [9.047, 0.356, 5.695], [1.273, 0.52, 8.705], [5.052, 3.951, 6.849], [8.095, 9.594, 6.196], [8.754, 8.41, 8.761], [6.118, 3.903, 11.038], [3.688, 7.836, 11.243], [3.066, 2.744, 9.85], [2.573, 0.771, 6.165], [4.541, 2.48, 7.3], [5.128, 10.182, 6.329], [2.547, 8.839, 11.81], [0.912, 1.267, 13.621], [8.748, 9.169, 12.074], [7.613, 7.94, 12.459], [6.907, 5.076, 10.199], [4.978, 7.884, 12.286], [3.187, 3.14, 12.719], [2.744, 4.294, 9.759], [2.433, 4.51, 12.419], [2.347, 10.496, 7.6], [7.379, 2.818, 13.042], [4.578, 6.407, 8.079], [9.623, 3.903, 10.338], [0.478, 4.291, 11.079], [6.33, 6.509, 10.629], [9.027, 2.532, 10.971], [7.896, 7.128, 8.247], [5.435, 1.147, 7.011], [3.135, 2.264, 6.503], [9.962, 4.317, 7.292], [8.21, 0.351, 12.005], [4.354, 2.448, 8.906], [2.32, 7.533, 7.99], [6.473, 6.124, 6.321], [8.878, 5.3, 6.568], [1.109, 0.936, 5.484], [4.132, 8.427, 9.757], [0.96, 6.769, 8.465], [9.624, 3.639, 8.738], [4.681, 8.892, 7.215], [5.628, 5.337, 7.472], [1.802, 1.893, 9.35], [3.78, 10.468, 5.405], [10.354, 8.704, 11.804], [2.24, 2.274, 13.744], [1.111, 9.924, 9.849], [6.021, 6.052, 21.475], [7.276, 2.55, 23.057], [8.768, 4.271, 18.321], [6.059, 2.662, 19.256], [8.744, 6.054, 21.662], [6.022, 2.55, 21.474], [5.984, 0.801, 23.431], [9.728, 9.706, 15.506], [5.982, 7.807, 23.431], [2.086, 1.016, 19.288], [4.756, 2.174, 17.638], [7.655, 5.89, 17.766], [0.729, 4.302, 23.423], [9.86, 7.802, 21.95], [8.386, 0.433, 16.19], [10.178, 7.796, 19.638], [7.363, 4.284, 19.708], [3.732, 0.625, 18.235], [8.879, 1.03, 18.05], [7.278, 9.549, 23.057], [9.261, 7.84, 15.991], [3.496, 2.553, 21.671], [6.024, 9.547, 21.473], [9.859, 4.302, 21.949], [0.73, 0.802, 23.424], [7.425, 8.025, 19.047], [8.746, 9.551, 21.663], [4.92, 4.296, 19.738], [0.856, 0.339, 14.92], [4.608, 7.805, 21.961], [2.171, 6.582, 17.589], [8.426, 7.8, 23.48], [3.171, 4.302, 23.483], [4.912, 7.801, 19.876], [5.983, 4.304, 23.432], [2.058, 4.225, 19.104], [8.423, 4.302, 23.475], [2.021, 9.551, 23.056], [7.314, 0.642, 19.229], [0.729, 7.802, 23.424], [2.396, 9.537, 17.775], [10.167, 2.632, 17.829], [6.112, 6.011, 19.235], [4.928, 6.414, 17.735], [0.938, 2.682, 19.43], [0.772, 6.046, 21.467], [4.981, 9.541, 17.819], [2.022, 6.05, 23.055], [7.278, 6.052, 23.056], [2.206, 7.86, 19.765], [4.828, 0.78, 19.866], [10.07, 4.265, 19.892], [9.859, 0.803, 21.951], [3.494, 9.555, 21.671], [3.17, 0.803, 23.486], [3.495, 6.054, 21.669], [0.769, 2.55, 21.469], [8.425, 0.801, 23.478], [4.61, 0.803, 21.962], [10.087, 0.779, 19.798], [9.024, 7.462, 17.902], [0.94, 9.552, 19.287], [6.212, 9.488, 19.438], [4.61, 4.304, 21.96], [10.169, 5.791, 17.848], [3.547, 7.828, 18.235], [10.027, 9.662, 17.756], [0.771, 9.547, 21.469], [8.742, 2.551, 21.662], [2.023, 2.552, 23.055], [3.168, 7.802, 23.484], [1.16, 6.041, 19.242], [6.116, 0.312, 10.006], [9.827, 5.982, 13.815], [5.883, 0.539, 14.968], [3.42, 4.434, 16.312], [7.569, 2.688, 17.78], [1.14, 0.479, 12.227]]}, "run_times": ["melt and quench of 2 cells with the learned potential PET-MAD, 64 runs (150 atoms): 2,106 to 4,467 s each on 4 vCPUs (AMD EPYC, Intel Xeon).", "r²SCAN relaxation, 127 runs (150 atoms): 109 to 1,030 s each on 16 vCPUs (AMD EPYC, Intel Xeon).", "HSE06 single point, 4 runs (150 atoms): 405 to 669 s each on 16 vCPUs (AMD EPYC, Intel Xeon)."]}